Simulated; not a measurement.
{"conductor": "Ru (hcp)", "boundary": "(21-31) twin boundary", "disorientation_deg": 32, "guest": "C", "series": ["The resistance that guests add to the (21-31) twin boundary of Ru (hcp)", "The resistance that C adds to conductors' grain boundaries"], "method": "Landauer transmission at zero bias between two semi-infinite perfect crystals, from plane-wave PAW DFT in our DFT code, in r²SCAN, PBEsol and LAK (the meta-GGA of Lebeda, Aschebrock and Kümmel), all on one structure. The junction's potential comes from a slab of 109 atoms, with about 15 Å or more of each crystal, k-points that span 38 Å or more, a Gaussian smearing of 0.1 eV and no search for lower electronic states. Each crystal's potential comes from a bulk run of its own. The plane waves fade out smoothly around 450 eV in r²SCAN, 390 eV in PBEsol and 570 eV in LAK. The conductance per area, G, is averaged over the electrons' energies at 300 K, with the atoms at rest, and is summed over 466 inequivalent k-points in r²SCAN, which the program refined. With G₁ and G₂ the perfect crystals' ballistic conductances, the specific resistance is 1/G − (1/G₁ + 1/G₂)/2, a formula that takes the arriving electrons' directions to be randomised. 1 fΩ m² is 10⁻¹⁵ Ω m². Those sizes and methods are of the cell with 3.21 guests per nm². The clean boundary has the same cutoffs, in its own repeat.", "structure_found_by": "The clean boundary is flat, ordered and at 0 K. 1,665 trials on interatomic potentials, ranked by the learned potential PET-MAD, proposed its forms. r²SCAN relaxed the best in a periodic bicrystal, whose boundaries are about 12 Å apart, and this is the lowest that ended soundly, or the simplest that ties with it. It was then set between two perfect crystals at r²SCAN's lattice, which were held at the offset of that bicrystal's grains, and r²SCAN relaxed the 18 Å between them again, in a slab with about 7 Å or more of each. At 1.07 guests per nm², a learned potential proposed the guest's sites, r²SCAN relaxed 18 of them, and the lowest sound one was taken. Each denser cell starts from that site in a smaller repeat, with no new search, so it needn't be the lowest form at its coverage, and whether it would form wasn't calculated. Every cell was relaxed as a bicrystal with guests at one of its two boundaries, whose grains could part and slide, and then between perfect crystals as the clean one was. The guests are an ordered array, and not a random one. The dilute guest had no moment over 0.1 μB, so no cell has spin.", "tests": "On 15 ordered grain boundaries in 11 conductors, 25 Å of each crystal in the slab changed the resistance by at most 0.5%. Relaxing a region about 10 Å thicker around each of those boundaries changed its resistance by at most 2%. As a second code, SIESTA with TBtrans repeated 200 of our smaller ordered boundaries in PBEsol, on the same structures and by the same formula. Of those, 95 had a guest, and 183 were drawn at random. It gave no result on 2 more. Our DFT code's whole resistance differed from SIESTA's by a median 1.3%, and by at most 20%. In seven null tests, in which the guest was the host's own atom in a shaken supercell, the resistance came within 1.5% of the clean boundary's, and our margin for a real change is twice that. Without the refined run, what the guests add in the main method moved by a median 0.2% of the clean boundary's resistance, and by at most 3%, in 51 cells of 19 cases. A null test at copper's coherent twin was then 3.6% off, so without that run the margin is 7% at a boundary that reflects under a tenth.", "lab_check": "We found no usable measurement of what a known amount of an impurity adds to a boundary's resistance. On elemental metals' clean boundaries this method missed its lab check, as in earlier studies, since real polycrystals resisted up to several times as much.", "the_dilute_site": {"about": "In r²SCAN, PBEsol and RPBE, on r²SCAN's structures, scaled to each method's lattice, at a fixed length and at 0 K. A negative energy favours the boundary over the guest's lowest site in the bulk. In 20 tests, twice the area moved such an energy by about 0.04 eV on average (3 to 6% of the mean size), and by 0.2 eV at most. The lab check above isn't of these energies.", "sort": "an added atom", "distance_from_the_boundary's_plane_A": 0.48, "segregation_energy_eV": {"r²SCAN": -1.44, "PBEsol": -1.55, "RPBE": -1.27}}, "by_coverage": [{"guests_per_nm2": 1.07, "guests'_spacing_along_their_rows_and_between_those_A": [8.9, 10.5], "doubts": ["Some of these results are doubtful; see the notes after them."], "results": {"r²SCAN": {"specific_resistance_fOhm_m2": 0.725, "conductance_per_fOhm_m2": 0.7224, "perfect_crystal's_ballistic_conductance_per_fOhm_m2": 1.52, "percent_of_channels_reflected": 52.4, "program's_estimate_of_the_k_sum's_error_in_the_conductance_percent": 0.8}, "PBEsol": {"specific_resistance_fOhm_m2": 0.726, "conductance_per_fOhm_m2": 0.7207, "perfect_crystal's_ballistic_conductance_per_fOhm_m2": 1.51, "percent_of_channels_reflected": 52.3, "program's_estimate_of_the_k_sum's_error_in_the_conductance_percent": 0.8}, "LAK": {"specific_resistance_fOhm_m2": 0.734, "conductance_per_fOhm_m2": 0.7185, "perfect_crystal's_ballistic_conductance_per_fOhm_m2": 1.52, "percent_of_channels_reflected": 52.7, "program's_estimate_of_the_k_sum's_error_in_the_conductance_percent": 0.9}}, "clean_boundary's_specific_resistance_fOhm_m2": {"r²SCAN": 0.767, "PBEsol": 0.767, "LAK": 0.778}, "added_resistance_fOhm_m2": {"r²SCAN": -0.042, "PBEsol": -0.041, "LAK": -0.044}, "added_as_percent_of_the_clean": {"r²SCAN": -5, "PBEsol": -5, "LAK": -6}, "agreement": "All 3 methods with a value have it lower the resistance, by 5% to 6%.", "in_r²SCAN": {"guest's_neighbours_within_1.25_times_its_shortest_bonds_A": {"Ru": [2.02, 2.04, 2.09, 2.19, 2.2, 2.24]}, "widening_over_the_clean_boundary_A": 0.04, "grains'_slide_from_the_start_A": 0.1, "largest_change_in_a_distance_under_3.5_A_from_the_start_A": 0.07, "guest's_Bader_charge_e": -0.82}, "notes_on_the_results": {"doubts": ["In r²SCAN and PBEsol and LAK this cell or the clean one lacks the second, refined self-consistent run, so their difference is less sure."]}}, {"guests_per_nm2": 3.21, "guests'_spacing_along_their_rows_and_between_those_A": [5.0, 6.2], "doubts": ["Some of these results are doubtful; see the notes after them."], "results": {"r²SCAN": {"specific_resistance_fOhm_m2": 0.713, "conductance_per_fOhm_m2": 0.7285, "perfect_crystal's_ballistic_conductance_per_fOhm_m2": 1.51, "percent_of_channels_reflected": 51.9, "program's_estimate_of_the_k_sum's_error_in_the_conductance_percent": 0.8}, "PBEsol": {"specific_resistance_fOhm_m2": 0.716, "conductance_per_fOhm_m2": 0.725, "perfect_crystal's_ballistic_conductance_per_fOhm_m2": 1.51, "percent_of_channels_reflected": 51.9, "program's_estimate_of_the_k_sum's_error_in_the_conductance_percent": 0.8}, "LAK": {"specific_resistance_fOhm_m2": 0.717, "conductance_per_fOhm_m2": 0.727, "perfect_crystal's_ballistic_conductance_per_fOhm_m2": 1.52, "percent_of_channels_reflected": 52.1, "program's_estimate_of_the_k_sum's_error_in_the_conductance_percent": 0.8}}, "clean_boundary's_specific_resistance_fOhm_m2": {"r²SCAN": 0.767, "PBEsol": 0.767, "LAK": 0.778}, "added_resistance_fOhm_m2": {"r²SCAN": -0.055, "PBEsol": -0.051, "LAK": -0.062}, "added_as_percent_of_the_clean": {"r²SCAN": -7, "PBEsol": -7, "LAK": -8}, "agreement": "All 3 methods with a value have it lower the resistance, by 7% to 8%.", "in_r²SCAN": {"guest's_neighbours_within_1.25_times_its_shortest_bonds_A": {"Ru": [2.03, 2.04, 2.08, 2.15, 2.2, 2.28]}, "widening_over_the_clean_boundary_A": 0.1, "grains'_slide_from_the_start_A": 0.26, "largest_change_in_a_distance_under_3.5_A_from_the_start_A": 0.17, "guest's_Bader_charge_e": -0.82}, "notes_on_the_results": {"doubts": ["In r²SCAN and PBEsol and LAK this cell or the clean one lacks the second, refined self-consistent run, so their difference is less sure."]}}], "the_boundary": {"about": "In r²SCAN, for the clean boundary in the periodic bicrystal. A bond joins atoms within 3.24 Å. An atom is disturbed if its neighbours lie, as a root mean square, over a tenth of the shortest bond from their places in either grain.", "lattice_constants_A": [2.704, 2.704, 4.262], "energy_J_m2": 1.965, "excess_volume_A3_per_A2": 0.3, "repeat's_area_A2": 31.1, "the_boundary's_plane_is": "no mirror or glide plane", "disturbed_atoms_per_nm2": 35.3, "net_bonds_missing_per_nm2": 22.5, "shortest_distances_A": {"bicrystal": {"Ru–Ru": 2.33}, "bulk": {"Ru–Ru": 2.64}}}, "structure_at_3.21_guests_per_nm2": {"guest's_place_among_the_atoms_between_counted_from_0": 20, "repeat_in_the_plane_A": [[5.0477, 0.0, 0.0], [-1.4262, 6.1701, 0.0]], "lower_crystal": {"fills_the_heights_below_A": 3.778, "vectors_A": [[5.0477, 0.0, 0.0], [-1.4262, 6.1701, 0.0], [1.4486, 2.1125, 0.8666]], "atoms_A": [["Ru", -0.519, 2.919, 6.017], ["Ru", -3.043, 2.622, 6.739]]}, "atoms_between_A": [["Ru", 1.279, 2.46, 4.138], ["Ru", 0.211, 4.866, 4.286], ["Ru", 2.734, 4.57, 5.012], ["Ru", 3.085, 0.805, 5.15], ["Ru", 0.559, 0.51, 5.873], ["Ru", -0.519, 2.922, 6.013], ["Ru", 2.009, 2.618, 6.731], ["Ru", 0.932, 5.031, 6.885], ["Ru", 3.457, 4.741, 7.625], ["Ru", 3.815, 0.978, 7.756], ["Ru", 1.285, 0.672, 8.45], ["Ru", 0.205, 3.092, 8.599], ["Ru", 2.749, 2.798, 9.314], ["Ru", 1.633, 5.184, 9.526], ["Ru", -0.899, 4.905, 10.289], ["Ru", 4.545, 1.103, 10.328], ["Ru", 2.01, 0.887, 11.031], ["Ru", 0.938, 3.255, 11.088], ["Ru", 3.439, 2.862, 11.914], ["Ru", 2.266, 5.405, 12.262], ["C", 2.661, 0.985, 12.959], ["Ru", -0.296, 5.752, 13.105], ["Ru", 0.726, 3.376, 13.434], ["Ru", 4.291, 1.306, 14.122], ["Ru", 3.269, 3.739, 14.208], ["Ru", 1.801, 1.54, 14.906], ["Ru", 1.448, 5.317, 15.085], ["Ru", -1.076, 5.634, 15.781], ["Ru", 0.005, 3.209, 16.003], ["Ru", 2.529, 3.506, 16.687], ["Ru", 3.618, 1.108, 16.801], ["Ru", 1.097, 1.398, 17.544], ["Ru", 0.732, 5.165, 17.677], ["Ru", 3.259, 5.462, 18.403], ["Ru", 4.334, 3.047, 18.556], ["Ru", 1.811, 3.345, 19.279], ["Ru", 2.891, 0.937, 19.414], ["Ru", 0.366, 1.231, 20.135], ["Ru", 0.01, 4.992, 20.282], ["Ru", 2.535, 5.292, 21.001], ["Ru", 3.606, 2.884, 21.153]], "upper_crystal": {"fills_the_heights_above_A": 21.513, "vectors_A": [[-5.0477, 0.0, 0.0], [1.4262, -6.1701, 0.0], [-1.4486, -2.1125, 0.8666]], "atoms_A": [["Ru", 4.331, 3.046, 18.552], ["Ru", 6.855, 3.342, 19.274]]}}, "run_times": ["r²SCAN relaxation between two leads, in our DFT code (72 atoms): 11 s on one H200.", "r²SCAN relaxation of a bicrystal and its third vector, in our DFT code, 2 runs (168 to 169 atoms): 310 to 498 s each on 32 vCPUs (AMD EPYC 9755).", "r²SCAN relaxation between two leads, in our DFT code, 2 runs (73 to 217 atoms): 200 to 501 s each on 32 vCPUs (AMD EPYC 9755, Intel Xeon).", "r²SCAN transmission in our DFT code (325 atoms): 373 s on one H100.", "PBEsol transmission in our DFT code (325 atoms): 511 s on one H100.", "LAK transmission in our DFT code (325 atoms): 531 s on one H100.", "r²SCAN transmission in our DFT code, 2 runs (108 to 109 atoms): 858 to 1,850 s each on 32 vCPUs (AMD EPYC, AMD EPYC 9755).", "PBEsol transmission in our DFT code, 2 runs (108 to 109 atoms): 1,080 to 1,649 s each on 32 vCPUs (AMD EPYC, AMD EPYC 9755).", "LAK transmission in our DFT code, 2 runs (108 to 109 atoms): 2,234 to 2,725 s each on 32 vCPUs (AMD EPYC 9755, Intel Xeon).", "r²SCAN relaxation of a bicrystal and its third vector, in our DFT code, 2 runs (56 to 57 atoms): 125 to 233 s each on 16 vCPUs (Intel Xeon 6975P-C)."]}